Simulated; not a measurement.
{"material": "amorphous Sb₃₄Ge₁₉Se₂₄Te₂₃", "family": "selector and phase-change alloys", "design": {"base": "Sb", "second": "Ge", "second_percent": 19, "third": "Te", "third_percent": 23, "fourth": "Se", "fourth_percent": 24}, "nominal_atomic_percent": {"Ge": 19.0, "Sb": 34.0, "Se": 24.0, "Te": 23.0}, "method": "One cell of this glass, which learned potentials quenched from the melt and DFT then relaxed. One cell's values scatter about the glass's. The melts were cooled under a load, which was chosen to bring six trial glasses near their measured densities. So fast a quench leaves more disorder than a real glass has, and the composition may really crystallise or unmix. VASP then calculated the cells in r²SCAN+rVV10 at one k-point, without spin. A cell counts as relaxed if no force is over 0.15 eV/Å. A learned potential proposes how the ions follow a strain or a field, and directions in which it slides are pinned. That can leave one cell's modulus a fifth too high. The moduli are Voigt's averages, an upper bound. Neighbours are counted within 0.4 Å of the sum of their covalent radii but not across four-membered rings, and their means are over the atoms. The mean bond length averages each kind of bond's median. The formation energy is from the elements' crystals and molecules, whose runs had their own cutoff and k-meshes, with no correction. The electrons' responses are plain r²SCAN's. The spectrum is of independent electrons on a finer mesh, with the empty bands raised by HSE06's shift. Tauc's line is fitted where α is 100,000 to 400,000 per cm. The index is at 1550 nm, from that spectrum alone. The index leaves out the defects' absorption, below the Tauc gap or under 0.25 eV in r²SCAN. A nearly gapless cell's index can be a fifth from the others'.", "check_against_measurements": {"summary": "Against measurements on chalcogenide films and glasses, this method's mean error, and its root-mean-square error in a change, were: density 3% low and 4% (32 cases, and 1 with no value); Young's modulus 14% low and 20% (32 cases); index 7% high and 11% (18 cases); dielectric constant κ 4% high and 24% (8 cases, and 2 with no value); Tauc gap 22% low and 29% (27 cases). Over amorphous materials of all sorts, they were 1% high and 2% for 50 bond lengths, and 1% high and 13% for 53 coordination numbers. Between like materials the Tauc gap did no better than predicting no change. There were too few cases to judge dielectric constant κ. No formation energy or thermal conductivity was compared.", "properties": {"density": {"bar": "met", "least_change_taken_as_resolved": "10%"}, "Young's modulus": {"bar": "missed, with an error in a change of 20%, against a bar of 13% and 44% for predicting no change", "least_change_taken_as_resolved": "22%"}, "refractive index": {"bar": "missed, with an error in a change of 11%, against a bar of 3.5% and 22% for predicting no change", "least_change_taken_as_resolved": "13%"}, "mean bond length": {"bar": "missed, with an error in a change of 2.7% among films, against a bar of 2% and 22% for predicting no change", "least_change_taken_as_resolved": "4%"}, "mean coordination number": {"bar": "missed, with an error in a change of 13% (15% among films), against a bar of 10% and 69% for predicting no change", "least_change_taken_as_resolved": "17%"}}, "failed": {"Tauc gap, between like materials": "an error in a change of 29%, against a bar of 9% and 24% for predicting no change"}}, "atoms_in_the_cell": {"Ge": 19, "Sb": 34, "Se": 24, "Te": 23}, "density_g_per_cm3": 5.311, "youngs_modulus_gpa": 19.957, "mean_coordination": 2.8, "mean_bond_length_angstrom": 2.694, "formation_energy_ev_per_atom": -0.039, "refractive_index": 4.034, "tauc_gap_ev": 0.868, "bulk_modulus_gpa": 15.405, "shear_modulus_gpa": 7.771, "hse06_gap_between_levels_at_gamma_ev": 0.753, "failures": ["It gave no response to a field. The electrons didn't reach self-consistency."], "structure_from_the_learned_potential": {"cubic_cell_side_angstrom": 14.61, "positions_angstrom": {"Ge": [[3.776, 4.348, 13.892], [9.483, 7.706, 10.582], [6.908, 6.75, 1.574], [5.338, 9.58, 6.018], [12.655, 9.893, 2.9], [6.579, 2.406, 10.23], [6.67, 7.416, 5.708], [10.083, 2.445, 1.172], [14.492, 5.521, 9.076], [2.401, 1.11, 4.172], [10.223, 11.973, 9.904], [8.151, 13.707, 14.368], [10.22, 1.547, 7.731], [12.912, 2.852, 13.665], [7.591, 4.297, 5.532], [10.872, 13.401, 2.536], [12.54, 8.565, 9.704], [8.0, 10.501, 0.83], [14.556, 10.938, 1.769]], "Sb": [[1.79, 13.912, 10.46], [5.13, 0.475, 1.011], [8.458, 7.582, 3.706], [5.782, 3.073, 2.153], [13.667, 2.127, 6.649], [10.268, 1.38, 10.396], [12.789, 6.299, 1.323], [10.942, 4.503, 12.756], [11.769, 14.145, 6.849], [3.47, 13.693, 2.868], [3.147, 6.777, 7.465], [8.185, 10.424, 3.503], [5.071, 9.224, 14.002], [11.249, 3.891, 7.026], [3.241, 12.828, 6.76], [8.962, 1.73, 3.495], [10.202, 9.682, 7.247], [1.021, 4.158, 6.04], [1.087, 7.848, 3.964], [5.747, 6.004, 10.81], [4.294, 10.754, 10.142], [14.419, 1.875, 9.439], [6.065, 1.579, 12.692], [12.24, 13.975, 14.592], [1.203, 2.672, 2.288], [5.334, 10.698, 3.556], [1.15, 13.066, 13.171], [14.367, 9.574, 14.075], [6.326, 0.235, 8.699], [13.146, 6.406, 13.083], [3.302, 4.627, 1.929], [1.744, 11.469, 8.971], [3.291, 2.236, 12.281], [3.622, 0.901, 7.843]], "Se": [[9.94, 4.107, 4.595], [7.834, 6.037, 7.31], [12.543, 10.386, 8.187], [11.242, 0.66, 4.097], [9.673, 11.643, 14.205], [8.425, 13.709, 2.355], [13.563, 0.795, 12.669], [4.975, 7.783, 9.081], [9.509, 1.259, 13.814], [5.929, 11.587, 0.182], [11.372, 8.934, 11.729], [4.076, 2.128, 5.557], [7.787, 8.292, 14.387], [4.863, 3.933, 9.54], [14.053, 6.077, 6.804], [3.002, 9.22, 6.576], [8.606, 3.554, 10.253], [14.408, 4.345, 3.717], [1.716, 4.109, 9.199], [2.808, 0.869, 14.482], [13.169, 8.193, 4.463], [11.034, 7.056, 8.645], [12.491, 2.104, 1.326], [8.648, 9.793, 9.397]], "Te": [[11.422, 8.77, 0.894], [4.587, 5.877, 5.2], [6.473, 4.076, 14.116], [9.866, 5.015, 0.752], [0.808, 14.307, 5.679], [5.636, 13.47, 4.591], [12.713, 13.998, 9.559], [0.387, 7.824, 10.181], [0.937, 7.248, 1.196], [0.411, 4.275, 13.348], [5.842, 11.496, 7.804], [7.832, 1.658, 6.652], [14.383, 13.512, 1.831], [4.559, 8.077, 1.931], [9.385, 12.535, 7.313], [3.482, 6.524, 12.481], [4.574, 13.529, 11.095], [11.414, 11.526, 4.389], [1.764, 10.547, 3.538], [13.225, 11.853, 12.6], [12.479, 3.975, 9.921], [8.553, 13.813, 11.075], [2.352, 10.41, 12.982]]}}, "structure_relaxed_by_dft": {"cubic_cell_side_angstrom": 14.791, "positions_angstrom": {"Ge": [[3.914, 4.382, 14.012], [9.753, 7.741, 10.906], [6.836, 6.822, 1.605], [5.372, 9.63, 6.108], [12.741, 10.035, 2.883], [6.648, 2.442, 10.294], [6.699, 7.466, 5.724], [10.135, 2.439, 1.23], [14.693, 5.569, 9.091], [2.553, 1.158, 4.253], [10.565, 12.338, 10.165], [8.122, 13.933, 14.59], [10.343, 1.546, 7.798], [13.065, 2.865, 13.96], [7.797, 4.406, 5.55], [10.887, 13.49, 2.541], [12.781, 8.607, 9.89], [7.962, 10.627, 0.782], [14.622, 11.15, 1.775]], "Sb": [[1.787, 14.044, 10.557], [5.417, 0.608, 1.052], [8.43, 7.675, 3.678], [5.961, 3.257, 2.076], [13.669, 2.166, 6.44], [10.429, 1.566, 10.474], [13.004, 6.538, 1.19], [11.139, 4.523, 12.977], [11.873, 14.271, 6.94], [3.811, 13.985, 2.949], [3.228, 6.787, 7.601], [8.216, 10.499, 3.464], [4.95, 9.306, 14.373], [11.418, 3.91, 7.078], [3.253, 12.983, 6.828], [9.01, 1.697, 3.554], [10.249, 9.773, 7.633], [0.925, 4.163, 5.936], [1.148, 8.042, 3.842], [5.786, 6.035, 10.925], [4.272, 10.889, 10.179], [14.629, 1.948, 9.187], [6.154, 1.599, 12.767], [12.297, 14.178, 14.739], [1.294, 2.641, 2.261], [5.38, 10.867, 3.692], [1.051, 13.398, 13.297], [14.643, 9.831, 14.199], [6.429, 0.258, 8.74], [13.385, 6.392, 13.12], [3.402, 4.61, 1.876], [1.719, 11.598, 9.043], [3.337, 2.198, 12.558], [3.678, 0.854, 7.951]], "Se": [[10.164, 4.054, 4.719], [8.032, 6.184, 7.28], [12.637, 10.51, 8.482], [11.253, 0.556, 4.164], [9.601, 11.817, 14.342], [8.402, 13.938, 2.376], [13.535, 0.848, 12.803], [5.091, 7.799, 9.141], [9.494, 1.259, 14.059], [5.842, 11.664, 0.195], [11.781, 8.818, 12.049], [4.125, 2.208, 5.76], [7.646, 8.387, 14.576], [4.938, 3.985, 9.602], [14.236, 6.136, 6.808], [3.029, 9.205, 6.635], [8.672, 3.623, 10.3], [14.741, 4.524, 3.536], [1.694, 4.072, 9.182], [3.013, 0.843, 14.777], [13.374, 8.213, 4.285], [11.238, 7.094, 8.917], [12.552, 2.028, 1.385], [8.928, 9.913, 9.884]], "Te": [[11.467, 8.928, 0.876], [4.652, 5.864, 5.304], [6.616, 4.134, 14.115], [10.04, 5.021, 0.763], [0.963, 14.355, 5.613], [5.786, 13.6, 4.871], [12.837, 14.22, 9.648], [0.482, 7.882, 10.172], [0.962, 7.52, 1.025], [0.426, 4.253, 14.129], [6.006, 11.434, 7.906], [7.927, 1.789, 6.738], [14.39, 13.731, 1.86], [4.542, 8.198, 2.207], [9.532, 12.642, 7.582], [3.474, 6.501, 12.541], [4.577, 13.604, 11.187], [11.535, 11.644, 4.45], [1.678, 10.787, 3.537], [13.355, 12.128, 12.748], [12.838, 3.992, 10.153], [8.81, 14.157, 11.264], [2.391, 10.816, 13.283]]}}, "run_times": ["melt and quench on a learned NEP in LAMMPS, and an anneal on PET-MAD-S 1.6, 6 runs (100 atoms): 847 to 1,179 s each on 4 vCPUs (AMD EPYC).", "r²SCAN+rVV10 relaxation in VASP, 6 runs (100 atoms): 532 to 2,432 s each on 16 vCPUs (AMD EPYC, Intel Xeon).", "r²SCAN response to a field in VASP, with no result, 3 runs: 71 to 9,428 s each on 16 vCPUs (AMD EPYC).", "r²SCAN+rVV10 elastic constants in VASP, 6 runs (100 atoms): 881 to 1,640 s each on 16 vCPUs (AMD EPYC).", "HSE06 levels in VASP, 4 runs (100 atoms): 128 to 255 s each on 16 vCPUs (AMD EPYC).", "r²SCAN optical spectrum in VASP, 4 runs (100 atoms): 590 to 1,163 s each on 16 vCPUs (AMD EPYC).", "r²SCAN response to a field in VASP (100 atoms): 5,348 s on 16 vCPUs (AMD EPYC).", "r²SCAN+rVV10 force constants in VASP (100 atoms): 679 s on 16 vCPUs (AMD EPYC)."]}